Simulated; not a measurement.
{"property": "core-level binding energies and their shifts (XPS)", "surface": "bare Mo(110)", "species": "What this step leaves on the surface.", "step": "Dissociative adsorption, on bare Mo(110): ZnEt₂ dissociates at its bond to Et", "equation": "ZnEt₂ → ZnEt* + Et*", "notation": "A star marks what is bound to the surface. Et is ethyl.", "molecules": ["ZnEt₂, diethylzinc (DEZ)"], "structure_from": "r²SCAN+rVV10 in our DFT code relaxed it, after a search with a learned potential. In that functional the step's energy is -2.92 eV, where a negative one is downhill. That doesn't show that the step occurs, and the product may have lower forms.", "series": ["Core levels after a step on several surfaces: ZnEt₂ dissociates at its bond to Et, changing the surface", "Core levels after a step on bare Mo(110): ZnEt₂ loses one Et after another, the first as it arrives from the gas, changing the number of ligands already lost"], "slab": "The slab was cut from the bulk crystal, with 4 atomic layers. The lowest 2 are held at the bulk's places. Here its cell has 64 Mo, Zn, 4 C and 10 H in all, on 1.12 nm², which makes 0.89 of the added species per nm².", "definition": "A binding energy is the energy that takes one electron out of that atom's core shell, with the other electrons relaxed and the nuclei held, as in the main line of an X-ray photoelectron spectrum (XPS). It counts from the Fermi level. For a shift from a gas, the clean face's work function is added. A shift is this line less the other, so that a positive one is a higher binding energy. Its initial-state part is the change in the depth of the shell's Kohn–Sham level without a hole, and its final-state part is the rest, which is negative where the hole is better screened. Satellites, multiplets and vibrations are left out.", "method": "Plane-wave PAW DFT in VASP 6.6.1, in r²SCAN, RPBE and PBEsol, all on that one structure, with a cutoff of 450 eV, real-space projectors, Gaussian smearing of 0.15 eV, a Γ-centred 3×3 mesh, and the Coulomb kernel cut off across the vacuum. The PAW files are Mo_sv, Zn, C and H. Each energy is the difference of two self-consistent total energies, with and without the hole (ΔSCF). The hole is spherical and has no spin, and the rest of the core is frozen. The runs have no spin. The electron goes to the Fermi level. Our own classical correction, for a charge and its mirror image with the calculated dipole, takes out the repulsion of the hole's periodic images. Charges are Bader's, from critic2, and count the hole's own. They're only a rough guide to a shift, since a hole makes its atom's basin swell, and the border between two atoms of one element moves easily. So a species' gain of Bader electrons overstates what the hole draws from the slab, most of all where its atom is bonded to the surface. A bond here is a distance within about 0.4 Å of the sum of two covalent radii.", "scale": "The calculation gives only differences, so each functional is made to match one measured line of each element, which no shift depends on: Zn 2p3/2 at 1021.8 eV from the Fermi level in zinc (as given by the X-Ray Data Booklet); C 1s at 290.84 eV in CH4 gas (as given by Wang and Chong, 2025); Mo 3d5/2 at 227.9 eV from the Fermi level in molybdenum (as given by the X-Ray Data Booklet).", "known_errors": "Our lab check was on faces of metals, clean and with atoms or small molecules. r²SCAN missed 19 measured shifts of the substrate's own top atoms by 0.07 eV on average, or 20% of their mean size (RPBE by 0.06 eV and PBEsol by 0.06 eV), and by 0.1 at most, and had the right sign in 15 of the 15 of 0.2 eV or more. It missed 34 binding energies by 0.20 eV on average, or 0.05% (RPBE by 0.26 eV and PBEsol by 0.27 eV), and by 0.7 at most. In a change of those from one species or surface to another it missed by 0.29 eV, or 23% of the changes' mean size. That met our own marks. It had no case like this one, with such a species on this sort of substrate, so these values' errors may be larger. The scale of Zn is set in a metallic crystal, and carries over to other materials less well. On such scales r²SCAN's binding energies of gases were off from measurements by -0.1 to +0.1 eV for Sn, -1.2 to -0.3 eV for Ti, -1.1 to -0.3 eV for Cr, +0.3 to +0.4 eV for Fe and +0.2 to +0.9 eV for Co (at most 0.3%), and no other element was tested. A distance between such a line and another element's has that error too, and shifts between like compounds should be surer. On the molecules by which we chose the PAW files, r²SCAN's shifts differed on average from those of all-electron PySCF, whose whole core relaxes, by 0.14 eV for Zn (6%; 3 molecules; 0.29 eV in the final-state part alone), 0.05 eV for C (1%; 10 molecules; 0.03 eV in the final-state part alone) and 0.17 eV for Mo (3%; 4 molecules; 0.04 eV in the final-state part alone). In tests on Al, Cu or Ru, a line moved by 0.02 eV on average and 0.07 at most with the holes twice as far apart, at the same coverage (6 holes, in PBEsol); by 0.01 eV on average and 0.02 at most with a finer k-mesh (6 holes, in PBEsol); by 0.04 eV on average and 0.14 at most with a cutoff of 600 eV and exact projectors (6 holes, in r²SCAN). At the top of a tall species the holes' distance moved one by 0.11 eV. No thicker slab of a metal was tested. No shift of a surface species from a free molecule was checked against measurements, and such a one also has the error of the face's vacuum level. The lines are for this coverage, and include the field of the species in the other cells. In three PBEsol tests outside metals, a quarter of the coverage moved a line by 0.14 to 0.37 eV, or 14 to 27% of the species' change to the vacuum level. A line also depends on its structure: bonds 0.02 Å shorter moved one molecule's Hf 4f by 0.22 eV.", "substrate": {"about": "Its own lines are of a hole in a supercell of 64 atoms of the bulk crystal, at the slab's calculated lattice. The scales' crystals have lattices of their own, so even a pure metal's line can differ a little from the one that sets its scale.", "binding_energy_eV": {"Mo 3d5/2": {"r²SCAN": 227.9, "RPBE": 227.9, "PBEsol": 227.9}}, "clean_face's_work_function_eV": {"r²SCAN": 4.63, "RPBE": 4.45, "PBEsol": 4.74}, "work_function_with_the_species_in_r²SCAN_eV": 4.21}, "lines": [{"line": "Zn 2p3/2", "atom": "Zn1", "which_is": "Zn in C2H5Zn, bonded to C, and to 3 Mo of the surface", "atoms_like_it_with_itself": 1, "bond_lengths_ang": {"C": [1.97], "surface Mo": [2.72, 2.72, 2.81]}, "height_over_the_clean_face's_outermost_heavy_atom_ang": 2.2, "binding_energy_eV": {"r²SCAN": 1020.95, "RPBE": 1020.99, "PBEsol": 1020.99}, "shifts": [{"from": "free ZnEt2's Zn bonded to 2 C", "eV": {"r²SCAN": -2.83, "RPBE": -2.84, "PBEsol": -2.64}, "initial-state_part_in_r²SCAN_eV": 0.56, "final-state_part_in_r²SCAN_eV": -3.39}], "in_r²SCAN": {"bader_charge_without_and_with_the_hole_e": [0.21, 0.37], "species'_gain_of_bader_electrons_with_the_hole": 0.88, "correction_for_the_hole's_images_already_included_eV": 0.0}}, {"line": "C 1s", "atom": "C2", "which_is": "C in C2H5, bonded to 2 H and C, and to 3 Mo of the surface", "atoms_like_it_with_itself": 1, "bond_lengths_ang": {"H": [1.12, 1.13], "C": [1.52], "surface Mo": [2.26, 2.47, 2.47]}, "height_over_the_clean_face's_outermost_heavy_atom_ang": 1.8, "binding_energy_eV": {"r²SCAN": 284.57, "RPBE": 284.61, "PBEsol": 284.7}, "shifts": [{"from": "free ZnEt2's C bonded to 2 H, C and Zn", "eV": {"r²SCAN": -0.25, "RPBE": -0.38, "PBEsol": -0.18}, "initial-state_part_in_r²SCAN_eV": 2.64, "final-state_part_in_r²SCAN_eV": -2.89}], "in_r²SCAN": {"bader_charge_without_and_with_the_hole_e": [-0.49, -1.23], "species'_gain_of_bader_electrons_with_the_hole": 0.66, "correction_for_the_hole's_images_already_included_eV": 0.0}}, {"line": "C 1s", "atom": "C3", "which_is": "C in C2H5, bonded to 3 H and C, and to Mo of the surface", "atoms_like_it_with_itself": 1, "bond_lengths_ang": {"H": [1.09, 1.09, 1.15], "C": [1.52], "surface Mo": [2.52]}, "height_over_the_clean_face's_outermost_heavy_atom_ang": 2.6, "binding_energy_eV": {"r²SCAN": 284.97, "RPBE": 284.96, "PBEsol": 284.95}, "shifts": [{"from": "free ZnEt2's C bonded to 3 H and C", "eV": {"r²SCAN": -0.76, "RPBE": -0.92, "PBEsol": -0.72}, "initial-state_part_in_r²SCAN_eV": 2.13, "final-state_part_in_r²SCAN_eV": -2.89}], "in_r²SCAN": {"bader_charge_without_and_with_the_hole_e": [-0.04, -1.11], "species'_gain_of_bader_electrons_with_the_hole": 0.6, "correction_for_the_hole's_images_already_included_eV": -0.01}}, {"line": "C 1s", "atom": "C4", "which_is": "C in C2H5Zn, bonded to 2 H, C and Zn", "atoms_like_it_with_itself": 1, "bond_lengths_ang": {"H": [1.09, 1.1], "C": [1.53], "Zn": [1.97]}, "height_over_the_clean_face's_outermost_heavy_atom_ang": 4.0, "doubt": "The hole draws much of an electron from the slab, although it lies over 4 Å above the surface. That state may be weak in a spectrum, whose main line would then lie higher.", "binding_energy_eV": {"r²SCAN": 283.15, "RPBE": 283.26, "PBEsol": 283.31}, "shifts": [{"from": "free ZnEt2's C bonded to 2 H, C and Zn", "eV": {"r²SCAN": -1.67, "RPBE": -1.73, "PBEsol": -1.57}, "initial-state_part_in_r²SCAN_eV": 0.55, "final-state_part_in_r²SCAN_eV": -2.22}], "in_r²SCAN": {"bader_charge_without_and_with_the_hole_e": [-0.3, -1.13], "species'_gain_of_bader_electrons_with_the_hole": 0.7, "correction_for_the_hole's_images_already_included_eV": -0.11}}, {"line": "C 1s", "atom": "C5", "which_is": "C in C2H5Zn, bonded to 3 H and C", "atoms_like_it_with_itself": 1, "bond_lengths_ang": {"H": [1.09, 1.1, 1.1], "C": [1.53]}, "height_over_the_clean_face's_outermost_heavy_atom_ang": 4.1, "doubt": "The hole draws much of an electron from the slab, although it lies over 4 Å above the surface. That state may be weak in a spectrum, whose main line would then lie higher.", "binding_energy_eV": {"r²SCAN": 284.33, "RPBE": 284.4, "PBEsol": 284.32}, "shifts": [{"from": "free ZnEt2's C bonded to 3 H and C", "eV": {"r²SCAN": -1.4, "RPBE": -1.49, "PBEsol": -1.35}, "initial-state_part_in_r²SCAN_eV": 0.51, "final-state_part_in_r²SCAN_eV": -1.91}], "in_r²SCAN": {"bader_charge_without_and_with_the_hole_e": [0.03, -1.1], "species'_gain_of_bader_electrons_with_the_hole": 0.56, "correction_for_the_hole's_images_already_included_eV": -0.14}}, {"line": "Mo 3d5/2", "atom": "Mo6", "which_is": "surface Mo bonded to H and 10 Mo, and to 2 C of the species", "atoms_like_it_with_itself": 1, "bond_lengths_ang": {"H": [2.05], "Mo": "2.72 to 3.17", "species C": [2.26, 2.52]}, "height_over_the_clean_face's_outermost_heavy_atom_ang": 0.1, "binding_energy_eV": {"r²SCAN": 227.86, "RPBE": 227.85, "PBEsol": 227.85}, "shifts": [{"from": "the substrate's own line", "eV": {"r²SCAN": -0.04, "RPBE": -0.05, "PBEsol": -0.04}, "initial-state_part_in_r²SCAN_eV": 0.03, "final-state_part_in_r²SCAN_eV": -0.07}], "in_r²SCAN": {"bader_charge_without_and_with_the_hole_e": [0.25, -0.2], "correction_for_the_hole's_images_already_included_eV": 0.0}}, {"line": "Mo 3d5/2", "atom": "Mo7", "which_is": "surface Mo bonded to 10 Mo, and to C of the species", "atoms_like_it_with_itself": 2, "bond_lengths_ang": {"Mo": "2.66 to 3.15", "species C": [2.47]}, "height_over_the_clean_face's_outermost_heavy_atom_ang": 0.0, "binding_energy_eV": {"r²SCAN": 227.75, "RPBE": 227.73, "PBEsol": 227.73}, "shifts": [{"from": "the substrate's own line", "eV": {"r²SCAN": -0.15, "RPBE": -0.17, "PBEsol": -0.16}, "initial-state_part_in_r²SCAN_eV": -0.01, "final-state_part_in_r²SCAN_eV": -0.14}], "in_r²SCAN": {"bader_charge_without_and_with_the_hole_e": [0.1, -0.33], "correction_for_the_hole's_images_already_included_eV": 0.0}}, {"line": "Mo 3d5/2", "atom": "Mo8", "which_is": "surface Mo bonded to 10 Mo, and to Zn of the species", "atoms_like_it_with_itself": 3, "bond_lengths_ang": {"Mo": "2.63 to 3.16", "species Zn": [2.72]}, "height_over_the_clean_face's_outermost_heavy_atom_ang": 0.0, "binding_energy_eV": {"r²SCAN": 227.63, "RPBE": 227.62, "PBEsol": 227.62}, "shifts": [{"from": "the substrate's own line", "eV": {"r²SCAN": -0.27, "RPBE": -0.28, "PBEsol": -0.27}, "initial-state_part_in_r²SCAN_eV": -0.16, "final-state_part_in_r²SCAN_eV": -0.11}], "in_r²SCAN": {"bader_charge_without_and_with_the_hole_e": [-0.03, -0.48], "range_of_the_like_atoms'_initial-state_shifts_from_this_one_eV": [0.0, 0.07], "correction_for_the_hole's_images_already_included_eV": 0.0}}], "agreement_of_the_functionals": {"shifts_whose_sign_they_agree_on": 7, "shifts_whose_sign_they_disagree_on": 0, "other_shifts_within_0.1_eV_of_zero_in_one_or_more": 1, "their_mean_span": "0.12 eV, or 13% of the shifts' mean size"}, "clean_face's_top_atoms'_binding_energies_in_r²SCAN_eV": ["Mo bonded to 10 Mo, 0.0 Å deep: 227.71", "Mo bonded to 14 Mo, 2.1 Å deep: 228.03"], "structure": {"about": "In Å, with z along the outward normal. The atoms with lines are numbered, and the rest of the species and the slab's nearest atoms follow.", "cell_ang": [[10.891, 0.0, 0.0], [-3.63, 10.268, 0.0], [0.0, 0.0, 22.0]], "atoms": ["Zn1 0.00 0.00 0.00", "C2 -1.55 4.93 -0.37", "C3 -0.50 4.20 0.45", "C4 -0.53 0.47 1.84", "C5 -2.03 0.75 1.94", "Mo6 -0.33 4.07 -2.06", "Mo7 -1.26 6.63 -2.14", "Mo8 0.58 1.50 -2.19", "H 0.11 4.89 1.05", "H -0.92 3.41 1.07", "H 0.29 3.63 -0.17", "H -1.57 6.02 -0.08", "H -2.58 4.57 -0.07", "H -2.62 -0.13 1.67", "H -2.32 1.05 2.95", "H -2.35 1.54 1.25", "H 0.06 1.34 2.14", "H -0.23 -0.35 2.50", "Mo -3.05 4.10 -2.14", "Mo -0.33 0.22 -4.31", "Mo 1.48 2.79 -4.31", "Mo -2.14 5.34 -4.30", "Mo -0.33 7.93 -4.31", "Mo 1.47 -1.09 -2.14", "Mo 3.30 1.49 -2.17", "Mo -1.25 -1.07 -2.16", "Mo -2.14 1.47 -2.17", "Mo -1.25 2.80 -4.30", "Mo 0.56 5.36 -4.29", "Mo 2.41 4.07 -2.20", "Mo -4.01 6.68 -2.18", "Mo 1.50 6.64 -2.18", "Mo 2.40 0.21 -4.31", "Mo -3.05 7.91 -4.31", "Mo 0.56 9.19 -2.17"]}, "run_times": ["the ground state of a slab in VASP, in PBEsol and then RPBE and then r²SCAN (79 atoms): 3,490 s on 16 vCPUs (AMD EPYC).", "a core hole of a slab in VASP, in PBEsol and then RPBE and then r²SCAN, 8 runs (79 atoms): 2,241 to 3,843 s each on 16 vCPUs (AMD EPYC, Intel Xeon)."]}